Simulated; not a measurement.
{"formula": "Ba5Zn3", "space_group": "P4/mmm", "property": "optical response and colour of a metal", "method": {"name": "r²SCAN+rVV10", "program": "dft", "known_error": "In our tests on 21 metals, its reflectance near 633 nm missed the measured one by 4 percentage points in the median, but by 19 to 28 in copper, TiN and AuAl₂, and in an earlier test by 38 in VN."}, "notes": ["The spectrum is that of independent particles, without local fields or spin–orbit coupling. The free electrons' damping isn't calculated, but taken as 0.1 eV. The transitions between bands are smeared by 0.1 eV, and their lifetimes, which would smooth peaks and dips, are left out.", "A reflectance is a flat surface's at normal incidence, and the colour is that of its mirror reflection in daylight. They and ε are means over polarisations. The film is free-standing and has that mean ε, and the sunlight is AM1.5G. The sphere is far smaller than the wavelength, and a value for a range is a mean over photon energy. The dip is the lowest clear local minimum from 390 to 750 nm, and its place is only rough.", "Local fields would change ε most for light polarised perpendicular to its layers.", "The lowest plasmon is taken as the first energy at which ε₁ rises through zero with an ε₂ under 2, or under 5 if that zero is sharp. The strongest peak of energy loss can lie far higher."], "caution": "The crystal's structure or ground state is in some doubt; see the notes after the results.", "structure": {"cell": {"a": 4.096, "c": 19.088}, "sites": [["Ba", "1a", 0, 0, 0], ["Ba", "2g", 0, 0, 0.2053], ["Ba", "2h", 0.5, 0.5, 0.4008], ["Zn", "1b", 0, 0, 0.5], ["Zn", "2h", 0.5, 0.5, 0.1082]], "relaxed_in": "r²SCAN+rVV10", "starting_structure": "a calculated one from the Alexandria database"}, "values": {"unscreened_plasma_energy_of_free_electrons_eV": 3.37, "least_unscreened_plasma_energy_over_polarisations_eV": 2.6, "polarisation_of_plasmon_and_onset": "across c", "lowest_plasmon_eV": 7.65, "interband_onset_eV": null, "reflectance_percent": {"450 nm": 52, "550 nm": 54, "633 nm": 56, "650 nm": 59}, "permittivity_at_633_nm": {"ε1": -5.2, "ε2": 9.4}, "dip_in_reflectance": {"wavelength_nm": 600, "reflectance_percent": 51}, "interband_ε2": {"0.5 eV": 30, "0.75 eV": 32, "1 eV": 27, "1.25 eV": 19, "1.5 eV": 17, "2 eV": 9.2, "3 eV": 4.5, "5 eV": 2.8}, "plasmonic_quality_−ε1/ε2_at_633_nm": 0.56, "colour_CIELAB": {"L*": 79, "a*": -3, "b*": 1, "C*": 3}, "sunlight_absorbed_by_an_opaque_piece_percent": 41, "daylight_through_a_10_nm_film_percent": 39, "width_of_hyperbolic_range_eV": 0.0, "absorption_of_a_small_sphere_in_water_um2_per_um3": {"400 to 700 nm": 38, "700 to 1350 nm": 7.6}, "mean_interband_ε2_from_800_to_2500_nm": 25}, "ground_state": {"method": "r²SCAN+rVV10", "program": "dft", "energy_above_hull_meV_per_atom": 11, "magnetic_order": "none"}, "notes_on_the_results": {"notes": ["The free electrons' plasma energy is 3.37 eV (3.7 across c and 2.6 along c). The plasmon is given for light polarised across c, where the crystal conducts best. With the transitions between bands, the lowest plasmon lies at 7.65 eV, where that polarisation's ε₁ rises through zero and ε₂, with the free electrons' part, is 0.80. By axis, the lowest plasmons are: 7.65 eV across c and 7.85 eV (a zero at 0.58 eV is too damped) along c.", "Up to 8 eV, the mean ε₂ of the transitions between bands has a local peak of 5.1 at 4.0 eV. For light polarised across c, the ε₂ of the transitions between bands is already over 1 at 0.3 eV, the lowest energy that is looked at, so no onset is given. A clear window, in which it stays under 1 just above the plasmon, is looked for only where the plasmon lies under 5 eV.", "At 633 nm, depending on the polarisation, it reflects 57% across c and 54% along c, a contrast of 3 points.", "Between 0.5 and 5 eV, a small sphere of it in water absorbs with its most prominent peak at 3.08 eV, where its cross-section for each volume is 86 μm² per μm³ and ε is −2.8 + 2.7i. By 5 eV that cross-section has risen further, to 132. The sphere's plasmon needs ε₁ near −3.5 and a small ε₂.", "From 3.54 eV to 4.01 eV, ε₁ is negative for one polarisation and positive for another, and that is the widest of several such stretches. But to count as hyperbolic it has to be larger in size than ε₂ in both, and no such range is 0.05 eV wide. Within that stretch it comes nearest at 3.88 eV, where ε is −1.0 + 5.0i across c and 1.0 + 5.2i along c.", "The remaining notes are on the crystal's structure and ground state.", "Learned potentials relaxed some other structures of this formula and put them higher, and DFT didn't calculate them, so one may still be lower."]}, "run_times": {"this_property": ["r²SCAN+rVV10 single point with independent-particle optics (8 atoms, 256 k-points, 128-point k-mesh for the optics, 155 bands, k·p interpolation between the k-points): 83 s on 4 vCPUs (AMD EPYC)."]}}